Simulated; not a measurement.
{"material": "amorphous Zr₀.₈Si₀.₂O₂ on InP", "family": "amorphous insulators on silicon, germanium and other cubic channels", "design": {"channel": "InP", "host": "Zr", "guest": "Si", "share": 0.2, "nitrogen": 0}, "what": "band alignment of amorphous Zr₀.₈Si₀.₂O₂ and InP(001), as the mean of 10 stacks", "method": "A stack is periodic, with two abrupt interfaces on InP(001), and has no native oxide, interlayer, hydrogen or fixed charge. Both of the channel's faces end in In. The insulator has just enough extra anions to take the electrons of the faces' cut bonds. The insulator was melted and quenched between the faces by the learned potential PET-MAD, with every mass set to 25 u, under restraints that keep the channel whole, its back bonds free of anions, the anions apart and the film unpolarised. Then r²SCAN relaxed it for up to about eight steps at one k-point, with the channel's inner planes held, and lined up the two sides by the potentials at their atoms. The insulator's edges are medians over 6 cells of the glass alone, which PET-MAD quenched and r²SCAN relaxed. They are from PBE0 with 1/ε∞ of exact exchange, in one snapshot of PET-MAD's zero-point and 300 K vibrations. The channel's edges are HSE06's at r²SCAN's lattice, with the valence edge raised as spin–orbit coupling raises r²SCAN's. The code is our DFT code, but for the channel's lattice and spin–orbit shift and the glass's ε∞, which are VASP's. The optical permittivity is from r²SCAN in VASP.", "check_against_measurements": {"summary": "This method failed its check, against internal photoemission from one group on 12 channels and photoemission from seven groups on silicon. Between channels, a change in the insulator's conduction edge over the channel's valence edge was 0.68 eV off (root mean square), where 0.5 was allowed and predicting no change gives 0.70. A change of insulator was 0.69 eV off for electrons, against 0.64, and 0.87 for holes, against 0.92. Without silica, both were about twice as far off as predicting no change. Against internal photoemission, the conduction edges of insulators other than silica lay 0.5 eV too low on silicon, on average, and 0.5 eV too high on germanium. Barriers for holes were 0.7 eV too high on average, and Al₂O₃'s and HfO₂'s on silicon 0.9 to 2.3 eV too high. Nine of the alloy channels weren't compared, SiGe among them. The channel's gap, which the barrier for electrons subtracts, is unchecked, as are the density, the permittivity and the bonds.", "properties": {}}, "caveats": ["The potential feels no long-range field, and it sets where the ions near the interface end up, and so the interface's dipole. Melting eight pairs again in r²SCAN moved their mean barriers by up to 0.7 eV, and the standard errors leave that out.", "A stack has a gap if r²SCAN gives it over 0.3 eV at its one k-point. The others are averaged in, and the mean is unsound if they are the majority.", "By our own rule, a cell is partly crystallised if its cations' strongest Bragg peak is over half a perfect crystal's. Glassy ones have 0.15 to 0.4 of it, and some lie between.", "The hybrid's gaps of these glasses can miss those of real films by about 2 eV either way. Silica's is 9.9 eV against a measured 8.9 (Afanas'ev and Stesmans, 2000)."], "percent_of_stacks_with_a_gap": 100.0, "channel_gap_ev": 1.329, "values": {"electron_barrier_ev": 2.471, "hole_barrier_ev": 2.301, "insulator_gap_ev": 6.1, "density_g_cm3": 4.483, "optical_permittivity": 3.846}, "standard_errors_of_sampling": {"electron_barrier_ev": 0.079, "hole_barrier_ev": 0.059, "insulator_gap_ev": 0.053, "density_g_cm3": 0.054, "optical_permittivity": 0.056}, "standard_deviation_between_stacks_ev": 0.139, "with_the_glass_edges_from": {"r2scan": {"electron_barrier_ev": 1.793, "hole_barrier_ev": 1.291}, "hse06": {"electron_barrier_ev": 2.157, "hole_barrier_ev": 2.025}, "dielectric_dependent_pbe0_at_rest": {"electron_barrier_ev": 2.565, "hole_barrier_ev": 2.46}}, "partly_crystallised_but_counted_with_the_rest": {"stacks": "0 of 10", "cells_of_the_glass": "0 of 6"}, "definitions": "The barrier for holes is the channel's valence edge less the insulator's, and that for electrons is the insulator's conduction edge less the channel's. By our own rule, the glass's valence edge passes over one filled level for every 20 anions, which in oxides usually puts it 0.2 to 0.7 eV under the highest, and with nitrogen can put it further. Its conduction edge passes over up to as many empty levels that are spread over fewer than ten atoms.", "run_times": ["r²SCAN and HSE06 on the channel's crystal in our DFT code (8 atoms): 28 s on 16 vCPUs (AMD EPYC).", "melt, quench and vibrations of the glass with PET-MAD, 6 runs (105 atoms): 1,976 to 2,163 s each on 4 vCPUs (AMD EPYC).", "r²SCAN relaxation of the glass in our DFT code, 6 runs (105 atoms): 172 to 545 s each on 16 vCPUs (AMD EPYC, Intel Xeon).", "levels of the glass in our DFT code, once with HSE06 and twice with dielectric-dependent PBE0, 6 runs (105 atoms): 219 to 463 s each on 16 vCPUs (AMD EPYC, Intel Xeon).", "melt and quench of the insulator on the channel with PET-MAD, 10 runs (235 atoms): 772 to 1,192 s each on 16 vCPUs (AMD EPYC, Intel Xeon).", "r²SCAN relaxation of the stack in our DFT code, 10 runs (235 atoms): 245 to 734 s each on 16 vCPUs (AMD EPYC, Intel Xeon)."]}